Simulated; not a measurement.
{"fragment": "CH2C(CH2)NH", "formula": "C3H5N", "face": "η₂-CuAl(001)", "about": "Part of a network of reactions for the thermal atomic layer deposition of CuAl on itself. The slab was cut from the crystal at rev-vdW-DF2's lattice (a = 12.064, b = 4.085, c = 6.914 Å), and is 11.3 Å thick, with its lowest 70% of atoms held and Al and Cu outermost. That cell is monoclinic, with β = 124.9°. In rev-vdW-DF2 it had the lowest surface energy of 43 endings of 6 low-index faces that aren't polar, each in its smallest cell, at chemical potentials midway between those of the film's equilibria with its two neighbouring solids. In rev-vdW-DF2's tests of this slab with Cl, CO and an adatom, a finer k-mesh than the energies' moved an energy of adsorption by up to 0.02 eV (1.6%), a wider cell (where the site was the same) by 0.01 eV (1.1%), and more held layers by 0.05 eV (3.6%), where the percentages are of those energies' mean size. The film is taken to be this form of the crystal, though it may grow in another, or be amorphous.", "method": "Plane-wave PAW DFT. rev-vdW-DF2 made the structures and vibrations, from starts that learned potentials proposed, and r²SCAN+rVV10, optB88-vdW and RPBE are single points on those structures. optB88-vdW is close kin to rev-vdW-DF2, so their agreement shows little, and RPBE has no dispersion, so it binds large fragments too weakly. A star marks what is adsorbed. Each fragment is alone in its cell on a clean face, where a film that grows is crowded and rough. Energies are electronic, with no zero-point energy unless they say so. The slab is Al60Cu55, with its lowest 80 atoms held, in a cell of 1.23 nm² by 27.5 Å, with a dipole correction. Its k-mesh is 2×2 shifted for structures and 3×3 shifted for energies, which are extrapolated from a Gaussian smearing of 0.2 eV. Each energy had a search for lower electronic states. rev-vdW-DF2's also tested for a magnet, and the other methods have spin only where it found one. Free molecules and solids were relaxed in rev-vdW-DF2 too, in cells and meshes of their own, and each method has one cutoff for them and the slab. Atoms count as bonded within 1.22 times the sum of their covalent radii plus 0.1 Å, and hollows of different stacking aren't told apart. Wavenumbers are with the slab held still, so by the reduced mass the stretch of a bond to one of its atoms is too low, by up to about half where that atom is much the lighter.", "search": "The learned potential PET-MAD relaxed 112 starts, which were made by docking it at random sites. It then tried 64 changes to the lowest. Another learned potential relaxed 144 more starts. DFT relaxed 4 of the proposed structures.", "known_errors": ["Against 9 binding energies of H, O and small molecules on Ru, Rh and Ir, derived from measurements, the mean absolute error was 0.33 eV (29% of the mean size) in rev-vdW-DF2, 0.49 (43%) in r²SCAN+rVV10, 0.33 (29%) in optB88-vdW and 0.29 (25%) in RPBE. In rev-vdW-DF2, all of them were too strong. RPBE's error is mostly that of NH₃ and two alkanes, which it binds too weakly or not at all. In rev-vdW-DF2, 7 differences between them of over 0.2 eV (0.61 on average) were 25% off, and 100% had the right sign. So rev-vdW-DF2 missed our pass mark (0.2 eV and 25%, with differences under 50% off and 85% right in sign). Trends between faces are barely tested. No measured case had a halogen, a precursor or a large ligand, or was on Mo or a compound.", "A random 75 early fragments were searched again, about three times as hard and from another seed. In rev-vdW-DF2 that found a state over 0.1 eV lower (3% of a mean formation energy) in 6 of them, by at most 0.8 eV. The larger ones among them had had about 50 to 65 starts on PET-MAD, where later ones have 112."], "formation_energy_eV": {"reaction": "3 CH4(g) + NH3(g) → CH2C(CH2)NH* + 5 H2(g)", "rev-vdW-DF2": 1.57, "r²SCAN+rVV10": 1.92, "optB88-vdW": 1.39, "RPBE": 2.85, "range": "1.46 eV, 76% of their mean size (0.53 eV without RPBE)", "signs": "agree"}, "in_rev-vdW-DF2": {"bonded": "C to 1 Al (×2); N to 1 Al", "bonds_to_the_slab_Å": {"C1–Al(s)": [2.13], "C5–Al(s)": [2.07], "N8–Al(s)": [1.96]}, "own_bonds_Å": {"C1–H2": 1.1, "C1–H3": 1.1, "C1–C4": 1.45, "C4–C5": 1.44, "C5–H6": 1.1, "C5–H7": 1.1, "C4–N8": 1.36, "N8–H9": 1.03}, "bader_charge_e": -1.53, "bader_charges_e": {"C1": -0.52, "H2": 0.02, "H3": 0.01, "C4": 0.47, "C5": -0.53, "H6": 0.03, "H7": 0.02, "N8": -1.36, "H9": 0.34}, "work_function_eV": {"clean": 4.09, "with_it": 3.98}, "largest_move_of_a_slab_atom_Å": 0.35, "poses_and_their_eV_above_it_on_the_structures_mesh": [["C to 1 Al (×2); N to 1 Al", 0.0], ["C to 1 Al (×2); N to 1 Al", 0.03], ["C to 1 Al (×2); N to 1 Al", 0.1], ["C to 1 Cu; C to 1 Al; N to 1 Al", 0.41]], "structure_Å": "C1 0.00 0.00 2.29; H2 -0.30 0.93 2.78; H3 -0.55 -0.86 2.69; C4 1.43 -0.20 2.19; C5 2.31 0.93 2.09; H6 3.35 0.72 2.39; H7 1.92 1.83 2.59; N8 1.95 -1.44 1.98; H9 1.25 -2.16 2.20; Al(s) -0.71 -0.01 0.28; Al(s) 2.50 1.53 0.12; Al(s) 2.70 -2.00 0.26"}, "run_times": ["a search for a fragment's poses with the learned potential PET-MAD (124 atoms): 556 s on 16 vCPUs (Intel Xeon).", "relaxations with a learned potential, and not DFT (124 atoms): 17 s on one shared H100.", "rev-vdW-DF2 relaxation of a slab, 5 runs (115 to 124 atoms): 84 to 110 s each on 16 vCPUs (AMD EPYC, Intel Xeon).", "rev-vdW-DF2 single point on a slab, with a search for lower electronic states, 3 runs (115 to 124 atoms): 61 to 757 s each on 16 vCPUs (Intel Xeon).", "r²SCAN+rVV10 single point on a slab, with a search for lower electronic states, 2 runs (115 to 124 atoms): 171 to 485 s each on 16 vCPUs (AMD EPYC).", "optB88-vdW single point on a slab, with a search for lower electronic states, 2 runs (115 to 124 atoms): 114 to 266 s each on 16 vCPUs (AMD EPYC, Intel Xeon).", "RPBE single point on a slab, with a search for lower electronic states, 2 runs (115 to 124 atoms): 43 to 75 s each on 16 vCPUs (AMD EPYC, Intel Xeon).", "rev-vdW-DF2 force constants of an adsorbate by finite differences in the DFT code, 2 runs (124 atoms): 491 to 1,311 s each on 16 vCPUs (AMD EPYC, Intel Xeon)."]}